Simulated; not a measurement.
{"step": "BH3* + Cl* → BH2* + HCl*", "face": "Mo(111)", "about": "Part of a network of reactions for the thermal atomic layer deposition of Mo on itself. The slab was cut from the crystal at rev-vdW-DF2's lattice (a = 3.149 Å), and is 9.7 Å thick, with its lowest 50% of atoms held. In rev-vdW-DF2 its surface energy is 8% above that of the lowest face that was tried, (110). In rev-vdW-DF2's tests of this slab with Cl, CO and an adatom, a finer k-mesh than the energies' moved an energy of adsorption by up to 0.03 eV (1.5%), a wider cell (where the site was the same) by 0.010 eV (0.6%), and more held layers by 0.06 eV (3.7%), where the percentages are of those energies' mean size.", "method": "Plane-wave PAW DFT in our DFT code. rev-vdW-DF2 made the structures and vibrations, from starts that learned potentials proposed, and r²SCAN+rVV10, optB88-vdW and RPBE are single points on those structures. optB88-vdW is close kin to rev-vdW-DF2, so their agreement shows little, and RPBE has no dispersion, so it binds large fragments too weakly. A star marks what is adsorbed. Each fragment is alone in its cell on a clean face, where a film that grows is crowded and rough. Energies are electronic, with no zero-point energy unless they say so. The slab is Mo84, with its lowest 42 atoms held, in a cell of 1.20 nm² by 25 Å, with a dipole correction. Its k-mesh is 2×2 shifted for structures and 3×3 shifted for energies, which are extrapolated from a Gaussian smearing of 0.2 eV. Each energy had a search for lower electronic states. rev-vdW-DF2's also tested for a magnet, and the other methods have spin only where it found one. Reactants and products are each at their lowest found, and apart, from runs that aren't among those timed here.", "search": "The learned potential PET-MAD began 36 scans and 80 guesses with the bonds half made, and refined the lowest.", "known_errors": ["Against 9 binding energies of H, O and small molecules on Ru, Rh and Ir, derived from measurements, the mean absolute error was 0.33 eV (29% of the mean size) in rev-vdW-DF2, 0.49 (43%) in r²SCAN+rVV10, 0.33 (29%) in optB88-vdW and 0.29 (25%) in RPBE. In rev-vdW-DF2, all of them were too strong. RPBE's error is mostly that of NH₃ and two alkanes, which it binds too weakly or not at all. In rev-vdW-DF2, 7 differences between them of over 0.2 eV (0.61 on average) were 25% off, and 100% had the right sign. So rev-vdW-DF2 missed our pass mark (0.2 eV and 25%, with differences under 50% off and 85% right in sign). Trends between faces are barely tested. No measured case had a halogen, a precursor or a large ligand, or was on Mo or a compound.", "A random 162 steps were searched again on PET-MAD alone, about three times as hard and from another seed. In rev-vdW-DF2 its top was over 0.1 eV lower (about 14% of a typical barrier) in 24, and that much higher in 11. Only 10 of the lower ones were converged saddles that lead to the products, and those were at most 0.5 eV lower.", "As a test of the program alone, VASP made r²SCAN+rVV10 single points on the same structures for 1099 steps of smaller fragments without spin. Its barriers differed from our DFT code's by a mean 0.004 eV (0.6% of their mean size), and by at most 0.03."], "outcome": "Its barrier is unknown, which doesn't show that the step is slow. The search with the potential found no path from these reactants to these products.", "notes": ["HCl* has no energy, as it relaxed to Cl* + H*."], "run_times": ["a search for a fragment's poses with the learned potential PET-MAD (88 atoms): 84 s on 16 vCPUs (AMD EPYC).", "a search for a step's saddles with the learned potential PET-MAD (89 atoms): 2,722 s on 16 vCPUs (Intel Xeon)."]}